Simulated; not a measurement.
{"formula": "C10H19NO6", "space_group": "P1", "property": "effective masses", "method": {"name": "r²SCAN+rVV10 without spin–orbit coupling or phonons, as the bare bands' conductivity masses, averaged over each edge's carriers at 300 K", "program": "The DFT code and BoltzTraP2 26.3.1"}, "notes": ["A carrier's mass is the harmonic mean over directions.", "The distance to the next band is the least at one k-point, among the states within 0.1 eV of the edge.", "Coordinates of k are in the reciprocal axes of the conventional cell.", "The remaining notes are on the crystal's structure and ground state.", "In a crystal of molecules, the gap in r²SCAN+rVV10 was typically 35 to 45% narrower than by G₀W₀ in our tests."], "caution": "Some of these results are doubtful; see the notes after them.", "structure": {"cell": {"a": 5.168, "b": 5.448, "c": 10.159, "alpha": 103.12, "beta": 91, "gamma": 104.83}, "sites": [["C", "1a", 0, 0, 0], ["C", "1a", 0.0028, 0.074, 0.2921], ["C", "1a", 0.0894, 0.3086, 0.2299], ["C", "1a", 0.1123, 0.8995, 0.8662], ["C", "1a", 0.2033, 0.2353, 0.0929], ["C", "1a", 0.5637, 0.3379, 0.6639], ["C", "1a", 0.7361, 0.6184, 0.5234], ["C", "1a", 0.7932, 0.4794, 0.7705], ["C", "1a", 0.8157, 0.851, 0.1902], ["C", "1a", 0.9713, 0.7614, 0.626], ["H", "1a", 0.0347, 0.9651, 0.6188], ["H", "1a", 0.1399, 0.6736, 0.6009], ["H", "1a", 0.1354, 0.54, 0.0414], ["H", "1a", 0.2243, 0.0722, 0.8343], ["H", "1a", 0.2508, 0.7842, 0.8826], ["H", "1a", 0.2654, 0.6784, 0.3158], ["H", "1a", 0.3569, 0.1457, 0.392], ["H", "1a", 0.3865, 0.176, 0.1079], ["H", "1a", 0.3915, 0.4205, 0.6862], ["H", "1a", 0.5027, 0.1303, 0.663], ["H", "1a", 0.5735, 0.7152, 0.5395], ["H", "1a", 0.6298, 0.9019, 0.1706], ["H", "1a", 0.7024, 0.9679, 0.8814], ["H", "1a", 0.7237, 0.4723, 0.8707], ["H", "1a", 0.7593, 0.6724, 0.2261], ["H", "1a", 0.7961, 0.6141, 0.4211], ["H", "1a", 0.8954, 0.1285, 0.3819], ["H", "1a", 0.9083, 0.3711, 0.2123], ["H", "1a", 0.9555, 0.3799, 0.7559], ["O", "1a", 0.2318, -0.0036, 0.3306], ["O", "1a", 0.2758, 0.4484, 0.0315], ["O", "1a", 0.2789, 0.5066, 0.324], ["O", "1a", 0.6363, 0.3521, 0.5305], ["O", "1a", 0.7696, 0.0751, 0.9728], ["O", "1a", 0.9381, 0.7885, 0.0665], ["N", "1a", 0.8941, 0.7524, 0.7628]], "relaxed_in": "r²SCAN+rVV10", "starting_structure": "a measured one from the Crystallography Open Database"}, "values": {"electron_mass_mₑ": 2.3, "electron_masses_by_direction_mₑ": {"at 15° from b": 1.9, "at 14° from the normal to the ab plane": 2.0, "at 8° from a": 3.5}, "electron_density_of_states_mass_mₑ": 3.4, "effective_density_of_conduction_states_at_300_K_per_cm3": 1.5e+20, "conduction_bottom_at": "near k = (−0.26, 0.02, 0.02)", "distance_to_the_next_conduction_band_eV": 0.34, "hole_mass_mₑ": 3.8, "hole_masses_by_direction_mₑ": {"at 9° from [1−1−1]": 2.0, "at 21° from [101]": 4.3, "at 21° from the normal to the ac plane": 15}, "hole_density_of_states_mass_mₑ": 4.4, "effective_density_of_valence_states_at_300_K_per_cm3": 2.3e+20, "valence_top_at": "zone-boundary point k = (0.5, 0, 0)", "distance_to_the_next_valence_band_eV": 0.13}, "ground_state": {"method": "r²SCAN+rVV10", "program": "dft", "energy_above_hull_meV_per_atom": 200, "magnetic_order": "none"}, "notes_on_the_results": {"on_the_method": {"known_error": "We have no test on crystals of molecules or on bands as narrow as its holes', whose masses depend strongly on the functional, and whose real carriers often hop as small polarons."}}, "run_times": {"this_property": ["r²SCAN+rVV10 single point with band energies, 6 runs (36 atoms, 40 k-points): from 8 s (bands at 1 k-point) to 29 s (bands at 320 k-points) on 16 vCPUs (AMD EPYC), summing to 2.0 min.", "BoltzTraP2, band interpolation and Boltzmann transport (36 atoms, 4 bands, 512 irreducible k-points): 9 s on 4 vCPUs (AMD EPYC).", "Together these used 32 vCPU-minutes."]}}